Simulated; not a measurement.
{"formula": "CaCrSi4O10", "space_group": "P4/ncc", "property": "dielectric response", "method": {"name": "r²SCAN+U (U = 1 eV on Cr) finite displacements for the vibrations and the Born charges, by forces and Berry phases, and HSE06 perturbation theory for the electronic permittivity, at 0 K, in its magnetic order", "program": "dft", "known_error": "In our tests of this method on magnetic insulators in which HSE06 gave a value, most of them with a U, the electronic permittivity was typically 5% from the measured one (12 crystals, whose mean errors reached 10%), and the static one typically 7% (15, many measured at room temperature, whose mean errors reached 21%)."}, "notes": ["Perturbation theory here doesn't take r²SCAN with spin, so the electronic permittivity is HSE06's, on the same structure.", "The indices and the reflectance, at normal incidence, hold well below the gap and above the vibrations, and the polarisability is by Clausius and Mossotti's relation. A single permittivity is a mean over directions, and the single index and the reflectance follow from the mean electronic permittivity. The principal indices are listed lowest first, and the birefringence is their spread.", "Tensors have x along a and y in the plane of a and b, and a Born tensor is that of the atom at its site's listed position, with a row for each direction of the field. An element's sites are numbered in the structure's order.", "The listed frequencies are harmonic, at Γ and transverse, with each degenerate set given once. Stability away from Γ wasn't calculated.", "The remaining notes are on the crystal's structure and ground state.", "In our tests on oxides, the gap in r²SCAN with a U missed measured ones by 0.5 eV on average, and was about as often too wide as too narrow.", "r²SCAN+U can choose the wrong magnetic order, or give one to a crystal that really has none."], "caution": "The crystal's structure or ground state is in some doubt; see the notes after the results.", "structure": {"origin_choice": 2, "cell": {"a": 7.389, "c": 15.155}, "sites": [["Ca", "4b", 0.75, 0.25, 0], ["Cr", "4c", 0.25, 0.25, 0.0795], ["Si", "16g", 0.0022, 0.0781, 0.3526], ["O", "8f", 0.5428, 0.4572, 0.25], ["O", "16g", 0.0004, 0.1457, 0.0815], ["O", "16g", 0.0004, 0.2043, 0.8729]], "relaxed_in": "r²SCAN+U (U = 1 eV on Cr)", "starting_structure": "a measured one from the Crystallography Open Database"}, "values": {"static_permittivity": 5.88, "electronic_permittivity": 2.61, "ionic_permittivity": 3.27, "refractive_index": 1.61, "principal_refractive_indices": [1.604, 1.619, 1.619], "birefringence": 0.015, "reflectance_below_the_gap": 0.055, "electronic_polarisability_Å3_per_formula_unit": 17.2, "static_permittivity_tensor": [[5.99, 0, 0], [0, 5.99, 0], [0, 0, 5.64]], "electronic_permittivity_tensor": [[2.62, 0, 0], [0, 2.62, 0], [0, 0, 2.57]], "born_charges_e": [{"site": "Ca", "mean": 2.46, "tensor": [[2.44, -0.02, 0], [0.02, 2.44, 0], [0, 0, 2.49]]}, {"site": "Cr", "mean": 1.96, "tensor": [[2.59, -0.06, 0], [0.06, 2.59, 0], [0, 0, 0.72]]}, {"site": "Si", "mean": 3.38, "tensor": [[3.42, 0, -0.01], [0.14, 3.29, 0.05], [0.03, 0.06, 3.43]]}, {"site": "O1", "mean": -1.82, "tensor": [[-1.17, -0.12, 0.39], [-0.12, -1.17, 0.39], [0.29, 0.29, -3.11]]}, {"site": "O2", "mean": -1.72, "tensor": [[-2.09, -0.43, 0.06], [-0.4, -1.68, 0.39], [0, 0.35, -1.39]]}, {"site": "O3", "mean": -1.85, "tensor": [[-1.34, 0.28, 0.15], [0.35, -2.94, -0.01], [0.12, -0.03, -1.29]]}], "infrared_active_frequencies_cm-1": [65, 82, 92, 96, 165, 189, 190, 211, 243, 270, 273, 289, 297, 318, 339, 343, 408, 416, 421, 434, 475, 499, 520, 547, 570, 596, 660, 752, 999, 1009, 1022, 1059, 1073, 1108, 1168, 1196], "permittivity_that_each_adds": [0.12, 0.0, 0.0, 0.01, 0.04, 0.59, 0.36, 0.04, 0.04, 0.0, 0.13, 0.06, 0.01, 0.02, 0.07, 0.01, 0.11, 0.03, 0.26, 0.01, 0.29, 0.01, 0.13, 0.16, 0.08, 0.02, 0.12, 0.01, 0.16, 0.04, 0.01, 0.19, 0.03, 0.0, 0.01, 0.11], "other_optical_frequencies_cm-1": [44, 66, 70, 73, 79, 82, 83, 100, 103, 107, 115, 119, 120, 131, 132, 136, 150, 163, 177, 184, 186, 202, 202, 225, 226, 236, 236, 242, 246, 247, 274, 287, 296, 313, 316, 320, 320, 324, 333, 343, 348, 352, 354, 360, 370, 372, 381, 383, 384, 391, 406, 414, 415, 420, 421, 422, 429, 435, 448, 470, 472, 477, 480, 483, 496, 496, 535, 556, 566, 567, 598, 609, 655, 658, 660, 754, 762, 771, 773, 777, 782, 792, 982, 986, 998, 1003, 1008, 1010, 1022, 1025, 1027, 1058, 1061, 1061, 1067, 1078, 1092, 1111, 1114, 1115, 1153, 1153, 1176, 1285], "highest_polar_longitudinal_frequency_cm-1": 1288}, "ground_state": {"method": "r²SCAN+U", "program": "dft", "energy_above_hull_meV_per_atom": 24, "magnetic_order": "antiferromagnetic", "kind_of_order_is_decided_in_this_method": false}, "notes_on_the_results": {"notes": ["Of the 3.27 that the ions add to the mean permittivity, 0.59 comes from the vibration at 189 cm⁻¹ (kinetic energy 77% Ca and 14% O), 0.36 from that at 190 cm⁻¹ (44% O, 19% Ca, 19% Cr and 18% Si) and 0.29 from that at 475 cm⁻¹ (65% O and 27% Si). The lowest vibration that adds 0.1 or more is at 65 cm⁻¹ (69% O and 25% Si), and adds 0.12. The polar vibrations' mean frequency, weighted by what each adds and taken over inverse squares, is 219 cm⁻¹.", "The lowest optical vibration's kinetic energy is 49% O, 33% Si and 12% Cr, and the highest one's 73% O and 27% Si.", "The structure's symmetry forbids piezoelectricity.", "For comparison, the crystal was relaxed again and calculated wholly in PBEsol, with a U of 2.8 eV on Cr. Its volume there is 0.2% larger. That gives a mean electronic permittivity of 2.86 and a static one of 6.36, with the lowest vibration at 43 cm⁻¹. That relaxation, and any run in PBEsol with phonons or Berry phases, count in this record's times, but not in its values.", "The remaining notes are on the crystal's structure and ground state.", "The lowest calculated mixture of competing phases rests on the fitted energy of Cr, with which that metal's compounds are usually off by 0.1 eV for each of its atoms, and seldom by over 0.3. Alloys and other metal-rich compounds of Cr are left out in r²SCAN+U, and one of them might lower the mixture.", "The magnetic order is undecided, since the lowest states are too close to rank with confidence.", "The gap depends on the order: in r²SCAN+U and on the same k-points, another state, with a net moment of 2.0 μB per formula unit, has a gap that is 0.14 eV narrower."]}, "run_times": {"this_property": ["r²SCAN+U finite-difference Γ-point phonons with their ground state (64 atoms, 18 k-points, spin-polarised): 1.8 h on 16 vCPUs (AMD EPYC).", "r²SCAN+U single point with Berry-phase polarisation, 28 runs (64 atoms, 18 k-points, spin-polarised): 3.2 to 8.4 min each on 16 vCPUs (AMD EPYC), summing to 2.5 h.", "HSE06 single point (64 atoms, 4 k-points, spin-polarised): 6.4 min on 16 vCPUs (AMD EPYC).", "HSE06 DFPT permittivity and Born charges with their ground state (64 atoms, 4 k-points, spin-polarised): 35 min on 32 vCPUs (Intel Xeon).", "PBEsol+U single point, 3 runs (64 atoms, spin-polarised): from 27 s (18 k-points) to 66 s (75 k-points) on 16 vCPUs (AMD EPYC), summing to 2.1 min.", "PBEsol+U search for the lowest filling of the orbitals (64 atoms, 4 k-points, spin-polarised, light settings): 32 s on 4 vCPUs (AMD EPYC).", "PBEsol+U relaxation (64 atoms, 18 k-points, spin-polarised, 6 steps): 46 s on 16 vCPUs (AMD EPYC).", "PBEsol+U single point with band energies, 2 runs (64 atoms, 75 k-points, spin-polarised): 77 s (bands at 15 k-points) and 81 s (bands at 3 k-points) on 16 vCPUs (AMD EPYC).", "PBEsol+U DFPT Γ-point phonons, permittivity and Born charges with their ground state (64 atoms, 18 k-points, 32-point k-mesh for the field's response in a reduced basis, spin-polarised): 45 min on 32 vCPUs (AMD EPYC).", "Together these used 114 vCPU-hours."]}}